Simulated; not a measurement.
{"formula": "MgMoO4", "space_group": "C2/m", "property": "point defect", "of": {"defect": "N on O's site", "site": ["O", "4i", 0.1407, 0, 0.0392]}, "method": {"name": "HSE06 supercell at one k-point, with the atoms held where r²SCAN left them after a search in PBEsol, and corrected for its size", "program": "VASP 6.6.1, with our DFT code for the band gap and the permittivities, and pydefect 0.10.1 for the correction", "known_error": "Only two deep acceptors' levels were checked, which were 0.06 and 0.13 eV deeper than measured."}, "notes": ["Charges from +1 to −1 were calculated, in a supercell of 96 atoms whose images lie 10.6 Å apart. There, at one mean-value k-point, away from Γ, VASP relaxed ten defect structures with PBEsol, and then, with r²SCAN, the best at each charge that the defect held. A relaxation stops, often at its first step in the second functional, once it is predicted to gain under 4 meV more in the first or 8 meV in the second, and that gain is counted. One that runs out of steps may have up to 50 meV left. The size correction (after Kumagai and Oba) uses a static permittivity of 6.8 to 7.3 by axis. Of three sites it is on the one that is lowest at a charge of −1, by 0.12 and 0.27 eV in PBEsol. Its other charges were started only there, and on another site its levels may differ. Of the five sites that O has, only three were calculated.", "Each charge's spin was chosen in PBEsol, at a k-point that splits degenerate levels, so a higher one may be the true one. Only the nearest neighbours are listed, so longer bonds may be left out.", "In such a compound of Mo, HSE06's gap may be too wide as well as too narrow, and the levels' depths err with it.", "The remaining notes are on the crystal's structure and ground state.", "In a wide-gap oxide of Ti, V, Nb, Ta, Mo or W, the gap in r²SCAN is typically 0 to 15% below the measured edge of absorption, by our tests."], "caution": "Some of these results are doubtful; see the notes after them.", "values": {"host_band_gap_eV": 5.2, "stable_charges": [1, 0, -1], "transition_levels": [{"charges": "+1/0", "above_valence_band_eV": 0.85, "below_conduction_band_eV": 4.34}, {"charges": "0/-1", "above_valence_band_eV": 1.93, "below_conduction_band_eV": 3.27}]}, "structure": {"cell": {"a": 10.289, "b": 9.276, "c": 7.042, "beta": 107.12}, "sites": [["Mg", "4g", 0, 0.1793, 0], ["Mg", "4i", 0.201, 0, 0.3579], ["Mo", "4h", 0, 0.2496, 0.5], ["Mo", "4i", 0.2697, 0, 0.905], ["O", "4i", 0.1407, 0, 0.0392], ["O", "4i", 0.1995, 0, 0.6453], ["O", "8j", 0.0417, 0.1527, 0.3037], ["O", "8j", 0.1343, 0.3441, 0.0282], ["O", "8j", 0.1419, 0.3555, 0.6084]], "relaxed_in": "r²SCAN", "starting_structure": "a measured one from the Crystallography Open Database"}, "ground_state": {"method": "r²SCAN", "program": "our DFT code", "energy_above_hull_meV_per_atom": 0, "magnetic_order": "none"}, "notes_on_the_results": {"notes": ["VASP then ran HSE06 on three of the defect's structures and on the perfect cell, with the atoms held. Those are the states that were stable in r²SCAN or might become so, and the hybrid hasn't tested any other charge. The valence-band top is the perfect cell's highest level, moved by r²SCAN's step from its k-point to the true top, and the gap of 5.2 eV is HSE06's by our DFT code.", "As the Fermi level rises through the gap, the defect's charge goes from +1 to 0, then −1. (+1/0) lies 0.85 eV above the valence-band top and 4.34 eV below the conduction-band bottom. (0/−1) lies 1.93 eV above the valence-band top and 3.27 eV below the conduction-band bottom.", "Counting from the valence-band top, the study from r²SCAN's energies, in the same gap, has (+1/0) at 0.91 eV; (0/−1) at 1.98 eV.", "At a charge of −1, it has 1 Mo at 1.79 Å and 3 Mg at 2.13 Å, where O had 1 Mo at 1.84 Å and 3 Mg at 2.16 Å. At a charge of 0, with one unpaired electron and 65% of the atoms' spin on one N, it has 1 Mo at 1.88 Å and 3 Mg at 2.16 to 2.30 Å, where O had 1 Mo at 1.84 Å and 3 Mg at 2.16 Å. At a charge of +1, with two unpaired electrons and 60% of the atoms' spin on one N, it has 1 Mo at 1.95 Å and 2 Mg at 2.31 Å, where O had 1 Mo at 1.84 Å and 3 Mg at 2.16 Å (of which 1 Mg is now 2.44 Å away).", "At a charge of −1, HSE06 leaves a force of 0.9 eV/Å, net of any in the perfect cell, on an atom, so that state might gain up to some tenths of an eV by relaxing."]}, "run_times": {"this_property": ["Our DFT code, r²SCAN single point (24 atoms, 36 k-points): 21 s on 4 vCPUs (Intel Xeon Platinum 8259CL).", "Our DFT code, HSE06 single point with band energies (24 atoms, 18 k-points, bands at 5 k-points): 87 s on 16 vCPUs (AMD EPYC).", "Our DFT code, r²SCAN single point with band energies (24 atoms, 75 k-points, bands at 4 k-points): 7 s on 16 vCPUs (AMD EPYC).", "Our DFT code, r²SCAN DFPT Γ-point phonons, permittivity and Born charges with their ground state (24 atoms, 36 k-points, further k-points of its own for the field's response): 3.5 min on 4 vCPUs (Intel Xeon Platinum 8375C).", "pydefect, finite-size charge corrections, 11 runs: 2 to 4 s each on 4 vCPUs, summing to 27 s.", "Its runs, timed or not, include those on the perfect crystal, and the semilocal search for the defect's structures."]}}